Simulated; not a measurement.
{"formula": "Sr4Ir2In3", "space_group": "C2/m", "property": "electric field gradients and quadrupole couplings", "method": {"name": "r²SCAN", "program": "dft", "known_error": "These runs use's own PAW data, which differ from the ground state's."}, "notes": ["The gradients are for atoms at rest. Vzz is the tensor's principal value of largest size. A coupling is the size of eQVzz/h, for the isotope's tabulated quadrupole moment Q (Stone, IAEA, INDC(NDS)-0833, 2021). A site's number counts its element's sites in the structure's order.", "Spin–orbit coupling is left out, which can move the gradients at and beside Ir and In. In our tests it moved some heavy elements' by next to nothing, and Bi's in Bi₂Se₃ by over half."], "caution": "Some of these results are doubtful; see the notes after them.", "values": {"sites": {"Sr1": {"Vzz_1e21_V_per_m2": 5.37, "asymmetry": 0.96, "isotope": "87Sr", "quadrupole_coupling_size_MHz": 39.6, "highest_NQR_line_MHz": 6.07}, "Sr2": {"Vzz_1e21_V_per_m2": -5.21, "asymmetry": 0.1, "isotope": "87Sr", "quadrupole_coupling_size_MHz": 38.4, "highest_NQR_line_MHz": 6.4}, "Ir": {"Vzz_1e21_V_per_m2": 17.4, "asymmetry": 0.72, "Vzz_axis": "towards a neighbouring Sr", "isotope": "191Ir", "quadrupole_coupling_size_MHz": 344, "highest_NQR_line_MHz": 186}, "In1": {"Vzz_1e21_V_per_m2": 18.1, "asymmetry": 0.55, "isotope": "115In", "quadrupole_coupling_size_MHz": 338, "highest_NQR_line_MHz": 54.9}, "In2": {"Vzz_1e21_V_per_m2": 12.9, "asymmetry": 0.36, "isotope": "115In", "quadrupole_coupling_size_MHz": 240, "highest_NQR_line_MHz": 39.6}}}, "structure": {"cell": {"a": 17.018, "b": 4.284, "c": 7.799, "beta": 109.98}, "sites": [["Sr", "4i", 0.2251, 0, 0.1761], ["Sr", "4i", 0.4246, 0, 0.6359], ["Ir", "4i", 0.4085, 0, 0.0578], ["In", "2a", 0, 0, 0], ["In", "4i", 0.1023, 0, 0.7292]], "relaxed_in": "r²SCAN", "starting_structure": "a calculated one from the Alexandria database"}, "ground_state": {"method": "r²SCAN", "program": "dft", "energy_above_hull_meV_per_atom": 82, "magnetic_order": "none"}, "notes_on_the_results": {"notes": ["By Löwdin's projections in the DFT code, Ir's d orbitals hold 8.24 electrons, and dxy + dx²−y² − (dxz + dyz)/2 − dz² is −0.14, with z along the axis of Vzz. These counts move charge from anions to cations, so they compare only between sites with like neighbours, and to about 0.03 electron. A positive imbalance makes Vzz more positive, but uneven p orbitals, which aren't counted, often outweigh it.", "The gradient at Ir is less sure than the known error says.", "At Sr1, Sr2, In1 and In2, a coarser mesh of k-points may change the gradient by up to a quarter, or by 0.04 × 10²¹ V/m² where it is small.", "Where the asymmetry is near 1, Vzz's sign and axis say little."]}, "run_times": {"this_property": ["r²SCAN single point with electric field gradients (9 atoms, 1,536 k-points): 30 s on 16 vCPUs (Intel Xeon).", "r²SCAN single point with electric field gradients on a coarser k-mesh as a check (9 atoms, 768 k-points): 3.4 min on 4 vCPUs (Intel Xeon).", "r²SCAN single point (9 atoms, 405 k-points): 16 s on 16 vCPUs (AMD EPYC).", "Together these used 26 vCPU-minutes."]}}